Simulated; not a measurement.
{"formula": "Sc5Si2Te", "space_group": "I4/mcm", "property": "a calculation that gave no result", "of": {"calculation": "magnetocrystalline anisotropy", "settings": {"functional": "r2SCAN", "self-consistent": false}}, "method": {"name": "magnetocrystalline anisotropy, for the crystal as relaxed in r²SCAN", "program": "dft"}, "notes": ["The remaining notes are on the crystal's structure and ground state.", "r²SCAN can give a metal moments that are too large, or that the real one lacks, and can choose the wrong order."], "structure": {"cell": {"a": 7.129, "c": 13.013}, "sites": [["Sc", "4c", 0, 0, 0], ["Sc", "16l", 0.1642, 0.6642, 0.1405], ["Si", "8h", 0.3683, 0.8683, 0], ["Te", "4a", 0, 0, 0.25]], "relaxed_in": "r²SCAN", "starting_structure": "a calculated one from the Alexandria database"}, "ground_state": {"method": "r²SCAN", "program": "dft", "energy_above_hull_meV_per_atom": 46, "magnetic_order": "ferromagnetic"}, "notes_on_the_results": {"notes": ["The anisotropy is not settled, since the spins' response to spin–orbit coupling could not be solved."]}, "run_times": {"this_calculation": ["r²SCAN single point with force-theorem magnetic anisotropy, stopped by an error (16 atoms, 147 k-points, spin-polarised): 37 s on 16 vCPUs (AMD EPYC)."]}}